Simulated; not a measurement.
{"formula": "Ag2Hf(BO3)2", "space_group": "C2/m", "property": "Seebeck coefficient against doping and temperature", "of": {"carriers": "electrons"}, "method": {"name": "Boltzmann equation at a constant relaxation time, on r²SCAN's bands with spin–orbit coupling", "program": "The DFT code and BoltzTraP2 26.3.1", "known_error": "In our only tests with gaps over 1 eV in r²SCAN, on three oxides and TiCoSb, whose gaps reach 2.2 eV, it fell short of all 14 measured coefficients, typically by a third."}, "notes": ["BoltzTraP2 interpolated the bands from 244 k-points that symmetry leaves distinct, and misses further points near the edges by about 1 meV.", "Each mass is that of one parabolic band with as many electrons and the same conductivity or Seebeck coefficient.", "The values without an axis are for grains of all orientations side by side. In so low a symmetry the axes are the conductivity's principal ones, which are found anew at each doping and temperature.", "While one sign of carrier conducts, the coefficient depends on how the relaxation time changes with energy, and not on its length. The second set of values has scattering in proportion to the density of states, which in doped crystals missed measurements by more, nearly always falling short, and sometimes had the wrong sign.", "The highest power factor is sought among the dopings of 10¹⁷ to 10²¹ per cm³ that give the coefficient the carriers' own sign, and leave the Fermi level within 0.5 eV of the gap.", "Doping only moves the Fermi level in the static crystal's bands, which is crude at 10²¹ per cm³. Phonon drag and polarons are left out, and whether the crystal can be so doped or so heated isn't calculated.", "The remaining notes are on the crystal's structure and ground state.", "r²SCAN puts Cu's and Ag's filled d levels too high, so such a compound's gap is typically 0.8 to 1.5 eV too narrow, and can close."], "caution": "Some of these results are doubtful; see the notes after them.", "values": {"net_doping_per_cm3": [1e+18, 1e+19, 1e+20, 1e+21], "seebeck_coefficient_microvolt_per_K": {"300 K": [-386, -197, -61, null], "600 K": [-477, -282, -112, null], "900 K": [-530, -334, -153, null]}, "seebeck_coefficient_with_scattering_by_density_of_states_microvolt_per_K": {"300 K": [-337, -155, -38, null], "600 K": [-428, -235, -77, null], "900 K": [-480, -285, -111, null]}, "seebeck_coefficient_by_axis_microvolt_per_K": {"best conducting": {"300 K": [-386, -197, -61, null], "600 K": [-477, -282, -112, null], "900 K": [-530, -334, -153, null]}, "second": {"300 K": [-386, -197, -60, null], "600 K": [-476, -281, -112, null], "900 K": [-530, -333, -152, null]}, "third": {"300 K": [-387, -198, -61, null], "600 K": [-477, -282, -113, null], "900 K": [-531, -335, -154, null]}}, "conductivity_over_relaxation_time_1e18_per_ohm_m_s": {"300 K": [0.064, 0.64, 6.1, null], "600 K": [0.062, 0.62, 6.0, null], "900 K": [0.061, 0.6, 5.9, null]}, "conductivity_over_relaxation_time_by_axis_1e18_per_ohm_m_s": {"best conducting": {"300 K": [0.07, 0.69, 6.6, null], "600 K": [0.068, 0.67, 6.5, null], "900 K": [0.066, 0.66, 6.4, null]}, "second": {"300 K": [0.069, 0.69, 6.5, null], "600 K": [0.067, 0.67, 6.4, null], "900 K": [0.065, 0.65, 6.3, null]}, "third": {"300 K": [0.054, 0.53, 5.1, null], "600 K": [0.052, 0.52, 5.1, null], "900 K": [0.051, 0.51, 5.0, null]}}, "fermi_level_above_the_conduction_band_bottom_eV": {"300 K": [-0.05, 0.02, 0.17, null], "600 K": [-0.16, -0.03, 0.16, null], "900 K": [-0.28, -0.1, 0.14, null]}, "conductivity_mass_in_electron_masses": {"300 K": [0.44, 0.44, 0.46, null], "600 K": [0.45, 0.45, 0.47, null], "900 K": [0.46, 0.47, 0.48, null]}, "seebeck_mass_in_electron_masses": {"300 K": [0.43, 0.44, 0.44, null], "600 K": [0.44, 0.44, 0.45, null], "900 K": [0.44, 0.44, 0.45, null]}, "highest_power_factor_over_relaxation_time_1e10_W_per_m_K2_s": {"300 K": 2.8, "600 K": 7.7, "900 K": 14}, "doping_at_that_power_factor_per_cm3": {"300 K": 3e+19, "600 K": 7e+19, "900 K": 1e+20}, "seebeck_coefficient_at_that_power_factor_microvolt_per_K": {"300 K": -129, "600 K": -134, "900 K": -135}, "gap_of_these_bands_eV": 1.77}, "structure": {"cell": {"a": 9.038, "b": 5.243, "c": 6.574, "beta": 123.99}, "sites": [["Ag", "4i", 0.1891, 0, 0.6345], ["Hf", "2a", 0, 0, 0], ["B", "4i", 0.4357, 0, 0.2233], ["O", "4i", 0.2727, 0, 0.1878], ["O", "8j", 0.0218, 0.2746, 0.2434]], "relaxed_in": "r²SCAN", "starting_structure": "a calculated one from the Alexandria database"}, "ground_state": {"method": "r²SCAN", "program": "dft", "energy_above_hull_meV_per_atom": 41, "magnetic_order": "none"}, "notes_on_the_results": {"notes": ["The bands have a gap of 1.77 eV, against a gap of 1.79 eV without spin–orbit coupling.", "Within 0.3 eV of their bottom, the conduction bands have minima at Γ (one valley).", "A null Seebeck coefficient at one doping is where the Fermi level would lie over 0.5 eV beyond the gap, which wasn't calculated."]}, "run_times": {"this_property": ["r²SCAN+SOC single point with band energies, 3 runs (11 atoms, 72 k-points): from 11 s (bands at 48 k-points) to 27 s (bands at 148 k-points) on 16 vCPUs (Intel Xeon), summing to 57 s.", "BoltzTraP2, band interpolation and Boltzmann transport (11 atoms, 7 bands, 244 irreducible k-points): 11 s on 4 vCPUs (Intel Xeon).", "BoltzTraP2, band interpolation and search for valleys (11 atoms, 7 bands, 244 irreducible k-points): 7 s on 4 vCPUs (Intel Xeon).", "Together these used 16 vCPU-minutes."]}}